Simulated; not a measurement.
{"formula": "K3Nb3O6(BO3)2", "space_group": "P31m", "property": "phonon spectrum", "method": {"name": "harmonic phonons by finite displacements in r²SCAN", "program": "The DFT code for the forces and phonopy 4.13 for the interpolation, with our own scripts for the force constants and sums", "known_error": "In our tests of r²SCAN on insulators without moments, the highest optical frequency at Γ, without any longitudinal shift, was typically 1.3% from the measured one (91 crystals) and the entropy at 298 K 1.2% (62), with nine in ten within about 6 and 4%, but one soft polar mode was 30% too low."}, "notes": ["The force constants are from frozen waves at 4 distinct wavevectors, on a superlattice that is at least 7 Å across.", "The LO–TO splitting is from Born charges and ε∞ found by perturbation theory with r²SCAN.", "The optical frequencies at Γ are without the shift of the longitudinal modes.", "The sums over the modes are given whether or not the crystal survives to each temperature, and leave out anharmonicity and thermal expansion.", "An instability between the calculated wavevectors could be missed, as could a weak one to a uniform strain.", "The Debye temperature is that of a Debye spectrum with the same mean frequency, and can lie far from the usual one, which rests on the sound waves.", "The dispersion's lines are in the reciprocal axes of the conventional cell, and run from Γ up to the wave that doubles the primitive cell. A point with * is interpolated, which is least sure for the lowest branches, and can make a real mode imaginary. At ζ = 0 the longitudinal modes have their shift for that direction. On a superlattice under 10 Å across, a low mode with * can be off by half or more, as one was in our test of HfVGe.", "The remaining notes are on the crystal's structure and ground state.", "The gap in r²SCAN is typically 20 to 30% too narrow, by our tests."], "caution": "Some of these results are doubtful; see the notes after them.", "structure": {"cell": {"a": 8.802, "c": 3.954}, "sites": [["K", "3c", 0.4039, 0, 0], ["Nb", "3c", 0.7538, 0, 0.4809], ["B", "2b", "1/3", "2/3", 0.5172], ["O", "3c", 0.1796, 0, 0.5126], ["O", "3c", 0.7379, 0, 0.0157], ["O", "6d", 0.1879, 0.6847, 0.5177]], "relaxed_in": "r²SCAN", "starting_structure": "a calculated one from the Materials Project"}, "values": {"has_imaginary_modes": null, "highest_frequency_cm-1": 1408, "optical_frequencies_at_gamma_cm-1": [83, 83, 88, 102, 102, 115, 115, 129, 134, 136, 137, 137, 160, 160, 173, 190, 190, 198, 199, 200, 200, 215, 234, 241, 241, 255, 255, 285, 285, 286, 297, 302, 302, 323, 323, 406, 414, 414, 426, 570, 570, 570, 586, 625, 625, 636, 636, 695, 696, 765, 765, 1058, 1072, 1228, 1228, 1325, 1325], "highest_longitudinal_frequency_at_gamma_cm-1": 1408, "frequencies_at_zone_boundary_cm-1": {"L": [24, 43, 58, 85, 95, 101, 101, 106, 108, 128, 130, 133, 135, 135, 138, 141, 146, 166, 175, 200, 215, 219, 220, 227, 235, 263, 264, 288, 290, 312, 315, 328, 342, 365, 367, 382, 387, 388, 405, 409, 418, 439, 538, 591, 602, 626, 632, 644, 650, 715, 716, 862, 877, 894, 1055, 1059, 1218, 1244, 1271, 1295], "A": [25, 25, 65, 85, 93, 93, 101, 101, 111, 127, 127, 133, 133, 139, 140, 140, 140, 154, 200, 200, 201, 208, 216, 223, 223, 248, 248, 301, 301, 323, 323, 334, 343, 367, 367, 379, 385, 385, 394, 394, 405, 437, 548, 606, 606, 625, 625, 641, 641, 714, 718, 872, 872, 887, 1050, 1068, 1219, 1219, 1285, 1285], "M": [39, 70, 79, 79, 83, 92, 105, 106, 117, 118, 121, 129, 139, 140, 144, 169, 172, 189, 189, 193, 194, 198, 202, 204, 209, 220, 229, 246, 258, 263, 280, 286, 295, 300, 300, 314, 326, 345, 410, 429, 444, 474, 559, 571, 574, 586, 623, 632, 634, 660, 695, 696, 775, 831, 1064, 1068, 1225, 1280, 1318, 1407]}, "dispersion_cm-1": {"(ζ, 0, 0)": {"ζ = 0": [0, 0, 0, 83, 83, 88, 102, 102, 115, 115, 129, 134, 135, 137, 145, 160, 168, 173, 190, 190, 198, 199, 200, 201, 215, 234, 241, 255, 255, 285, 285, 286, 297, 301, 302, 308, 323, 384, 406, 414, 426, 465, 570, 570, 576, 585, 625, 636, 636, 648, 695, 696, 765, 848, 1058, 1072, 1228, 1271, 1325, 1408], "ζ = 1/4*": [25, 51, 78, 81, 85, 90, 99, 103, 116, 117, 122, 125, 131, 140, 152, 163, 167, 185, 190, 191, 196, 199, 200, 203, 206, 229, 239, 249, 257, 268, 283, 286, 296, 301, 302, 313, 320, 367, 408, 426, 432, 469, 564, 571, 575, 586, 627, 631, 633, 655, 695, 696, 770, 840, 1060, 1071, 1226, 1275, 1323, 1408], "ζ = 1/2": [39, 70, 79, 79, 83, 92, 105, 106, 117, 118, 121, 129, 139, 140, 144, 169, 172, 189, 189, 193, 194, 198, 202, 204, 209, 220, 229, 246, 258, 263, 280, 286, 295, 300, 300, 314, 326, 345, 410, 429, 444, 474, 559, 571, 574, 586, 623, 632, 634, 660, 695, 696, 775, 831, 1064, 1068, 1225, 1280, 1318, 1407]}, "(ζ, ζ, 0)": {"ζ = 0": [0, 0, 0, 83, 83, 88, 102, 102, 115, 115, 129, 134, 135, 137, 145, 160, 168, 173, 190, 190, 198, 199, 200, 201, 215, 234, 241, 255, 255, 285, 285, 286, 297, 301, 302, 308, 323, 384, 406, 414, 426, 465, 570, 570, 576, 585, 625, 636, 636, 648, 695, 696, 765, 848, 1058, 1072, 1228, 1271, 1325, 1408], "ζ = 1/3*": [42, 74, 74, 84, 87, 87, 108, 109, 109, 118, 124, 124, 134, 134, 146, 184, 184, 189, 189, 192, 197, 197, 202, 206, 215, 215, 224, 249, 249, 279, 280, 280, 296, 303, 303, 318, 323, 323, 404, 445, 457, 457, 558, 573, 573, 586, 624, 624, 638, 664, 695, 695, 800, 800, 1066, 1066, 1213, 1312, 1312, 1395], "ζ = 1/2": [39, 70, 79, 79, 83, 92, 105, 106, 117, 118, 121, 129, 139, 140, 144, 169, 172, 189, 189, 193, 194, 198, 202, 204, 209, 220, 229, 246, 258, 263, 280, 286, 295, 300, 300, 314, 326, 345, 410, 429, 444, 474, 559, 571, 574, 586, 623, 632, 634, 660, 695, 696, 775, 831, 1064, 1068, 1225, 1280, 1318, 1407]}, "(0, 0, ζ)": {"ζ = 0": [0, 0, 0, 83, 83, 88, 102, 102, 115, 115, 131, 135, 136, 137, 137, 160, 160, 173, 190, 190, 199, 200, 200, 213, 222, 241, 241, 254, 255, 255, 285, 285, 286, 302, 302, 323, 323, 362, 407, 414, 414, 429, 570, 570, 570, 625, 625, 636, 636, 695, 695, 765, 765, 856, 1058, 1072, 1228, 1228, 1325, 1325], "ζ = 1/4*": [53, 53, 92, 95, 95, 109, 109, 117, 117, 121, 125, 130, 135, 135, 144, 149, 156, 156, 180, 192, 192, 207, 207, 209, 212, 249, 249, 266, 266, 309, 311, 317, 317, 329, 329, 349, 349, 372, 398, 408, 408, 432, 559, 610, 610, 625, 625, 634, 634, 705, 708, 811, 811, 872, 1052, 1070, 1223, 1223, 1304, 1304], "ζ = 1/2": [25, 25, 65, 85, 93, 93, 101, 101, 111, 127, 127, 133, 133, 139, 140, 140, 140, 154, 200, 200, 201, 208, 216, 223, 223, 248, 248, 301, 301, 323, 323, 334, 343, 367, 367, 379, 385, 385, 394, 394, 405, 437, 548, 606, 606, 625, 625, 641, 641, 714, 718, 872, 872, 887, 1050, 1068, 1219, 1219, 1285, 1285]}}, "density_of_states": {"bin_width_cm-1": 100, "percent_of_modes": [9, 26, 16, 12, 6, 4, 9, 4, 3, 0, 3, 0, 5, 2, 0]}, "mean_frequency_cm-1": 409, "mean_frequency_by_element_cm-1": {"K": 124, "Nb": 255, "B": 897, "O": 438}, "debye_temperature_of_the_mean_frequency_K": 785, "widest_gap_cm-1": 156, "branch_groups": [{"branches": 42, "range_cm-1": [0, 474], "kinetic_energy_percent": {"O": 56, "K": 21, "Nb": 20}}, {"branches": 12, "range_cm-1": [537, 894], "kinetic_energy_percent": {"O": 77, "B": 20}}, {"branches": 2, "range_cm-1": [1050, 1072], "kinetic_energy_percent": {"O": 99}}, {"branches": 4, "range_cm-1": [1213, 1408], "kinetic_energy_percent": {"B": 69, "O": 31}}], "zero_point_energy_meV_per_atom": 76.1, "vibrational_free_energy_meV_per_atom": {"50 K": 76, "100 K": 74, "200 K": 63, "298 K": 45, "600 K": -44, "1000 K": -216}, "vibrational_entropy_J_per_K_mol_atoms": {"50 K": 1.7, "100 K": 5.9, "200 K": 14.2, "298 K": 20.9, "600 K": 35.1, "1000 K": 47.0}, "isochoric_heat_capacity_J_per_K_mol_atoms": {"50 K": 3.7, "100 K": 9.0, "200 K": 15.0, "298 K": 18.1, "600 K": 22.3, "1000 K": 23.8}, "isochoric_specific_heat_at_298_K_J_per_g_K": 0.595, "mean_on_site_force_constant_N_per_m": {"K": 39, "Nb": 491, "B": 606, "O": 268}, "rms_displacement_along_one_axis_at_298_K_Å": null, "rms_displacement_along_one_axis_at_0_K_Å": null, "rms_displacement_by_axis_at_298_K_Å": null}, "ground_state": {"method": "r²SCAN", "program": "dft", "energy_above_hull_meV_per_atom": 0, "magnetic_order": "none"}, "notes_on_the_results": {"notes": ["The zone's boundary is listed only where a wave doubles the cell. The softest mode there has 90% of its kinetic energy on O. O moves furthest.", "A mode at Γ or on the zone's boundary is too soft, beside the calculation's noise, to be sure of its frequency or that it's real, so the displacements are unsettled and may be far off, and the sums at 50 to 200 K are less sure than the rest."]}, "run_times": {"this_property": ["r²SCAN single point, 101 runs: from 8 s (20 atoms, 72 k-points) to 31 s (40 atoms, 36 k-points) on 16 vCPUs, summing to 32 min.", "r²SCAN DFPT permittivity and Born charges with their ground state (20 atoms, 63 k-points, further k-points of its own for the field's response): 18 s on 16 vCPUs (AMD EPYC).", "phonopy, phonon spectrum and thermal properties from given force constants (20 atoms): 13 s on 4 vCPUs (Intel Xeon).", "phonopy, phonon density of states from given force constants (20 atoms): 6 s on 4 vCPUs (Intel Xeon).", "phonopy, phonon dispersion from given force constants (20 atoms): 2 s on 4 vCPUs (Intel Xeon).", "Together these used 8.6 vCPU-hours."]}}